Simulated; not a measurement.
{"molecule": "SiH3(NMe2)", "what": "The cross section and rate for the ionisation of (dimethylamino)silane by electrons, with its polarisability, in the gas", "formula": "C2H9NSi", "ligands": {"NMe2": "dimethylamido"}, "about": "Each species is calculated as one molecule in vacuum, in its lowest form found. Molecules are chosen to fill series, and some have never been made.", "series": ["The ions of MH3(NMe2), in the gas", "The ions of Si(NMe2)X3, in the gas", "The ions of SiH3X, in the gas", "The ions of SiHₙ(NMe2), in the gas", "The ions of SiH₄₋ₙ(NMe2)ₙ, in the gas"], "method": {"structure": "The lowest form found of the neutral, a singlet, from starts that the learned potential OrbMol-v2 proposed. It was relaxed in ωB97X-D3(BJ), in PySCF.", "cross_section": "The binary-encounter-Bethe (BEB) model of Kim and Rudd (Phys. Rev. A 50, 3954), a formula with no fitted constant, on the binding and kinetic energies of Hartree–Fock orbitals from PySCF 2.15.1. Those are in def2-TZVP. The level with the largest share (99%) of the orbital that ωB97X-D3(BJ)'s ion lacks is moved to ωB97M-V's vertical ionisation energy, as is any that lies above that, and the others keep Hartree–Fock's energies, which are often too deep. The rates depend strongly on those levels, so they're rougher than the peak. It's the total over all the ions that a collision gives, but leaves out excitation followed by autoionisation. Orbitals of like energies are listed together. Atoms beyond Ne have that basis uncontracted, and SBKJC core potentials, after Huo and Kim (Chem. Phys. Lett. 319, 576). Ionisation from those cores is left out.", "on_G₀W₀'s_levels": "The same sum, on ωB97X-D3(BJ)'s orbitals in that basis, with their binding energies from PySCF's G₀W₀ (density-fitted, by analytic continuation), and with no level moved. Each estimates a band of the photoelectron spectrum, without spin–orbit coupling, though beyond about 20 eV a real band often breaks up into satellites. Levels that DFT puts deeper than 40 eV only keep DFT's energies, and are marked so. A level's make-up is Löwdin's, in the free atoms' orbitals.", "dipole_and_polarisability": "ωB97M-V without its VV10 term, in PySCF, with all electrons in x2c-TZVPPall and diffuse functions. The polarisability is the electronic part alone, from the dipole in small static fields."}, "checks_against_measurements": ["On 13 measured peak cross sections of main-group molecules (etchants, CO2 and halides of Si, Ga, Ge and Sn), BEB on Hartree–Fock's levels is off by a mean of 1.54 Å² (20.6%), and it misses the limits that were set beforehand (20% in values, 50% in their differences, and 85% of those with the right sign). Its mean signed error is -9.8%, and its largest is 3.71 Å². Its differences between related molecules are 38% off, and 10 of the 11 that are clearly not zero have the right sign. On those 13, BEB on G₀W₀'s levels is off by 22.7%, and misses the limits too. On 7 more (alcohols, oxides of nitrogen and C2H2), which are too few to judge, the two are off by 12.5% and 20.6%, or 16.1% and 19.5% with a rough value for SiMe4.", "The rates, and the cross sections away from the peak, aren't checked.", "On 240 measured photoelectron bands up to 20 eV, of 50 small closed-shell molecules with no metal (matched in order), G₀W₀ is off by a mean of 0.24 eV (1.6%) and at most 1.0 eV, which passes the limit of 3% that was set beforehand. On 58 measured first bands of closed shells, many with heavy atoms, G₀W₀ is off by a mean of 0.15 eV (1.3%) and at most 0.5 eV, which passes the limit of 3% that was set beforehand. Radicals' aren't checked.", "On 16 measured polarisabilities (of hydrides, halides, three metallocenes and OsO4), ωB97M-V is off by a mean of 0.31 Å³ (3.6%), which passes the limit of 6% that was set beforehand, as do its trends. It had no case like this one, so this counts as unchecked."], "vertical_ionisation_energy_eV": {"ωB97M-V": 8.55, "PBE0-D3(BJ)": 8.37, "r²SCAN-D4": 8.26, "B2GP-PLYP-D3(BJ)": 8.53, "CCSD(T)": 8.63}, "Hartree–Fock_orbitals_[binding_eV,kinetic_eV,electrons]": [[9.7, 39.6, 2, "moved to the ionisation energy"], [12.9, 17.1, 4], [13.4, 33.1, 2], [14.1, 33.4, 2], [14.8, 27.3, 2], [16.5, 22.5, 2], [16.6, 32.8, 2], [17.0, 26.2, 2], [19.4, 20.9, 2], [23.3, 35.1, 2], [26.0, 36.8, 2], [32.6, 46.2, 2], [306.2, 436.0, 4], [422.8, 601.8, 2]], "BEB_cross_section_Å²": {"10 eV": 0.247, "12 eV": 0.584, "15 eV": 1.58, "20 eV": 4.19, "30 eV": 8.19, "50 eV": 11.3, "70 eV": 11.9, "100 eV": 11.5, "200 eV": 8.99, "500 eV": 5.2, "1000 eV": 3.13}, "its_peak": {"eV": 72, "Å²": 11.9}, "BEB_rate_coefficient_for_Maxwellian_electrons_m³_per_s": {"kT = 2 eV": {"value": 3.5e-16, "with_the_methods'_highest_and_lowest_ionisation_energies": [3.3e-16, 4e-16]}, "kT = 3 eV": {"value": 2.5e-15, "with_the_methods'_highest_and_lowest_ionisation_energies": [2.4e-15, 2.7e-15]}, "kT = 5 eV": {"value": 1.6e-14, "with_the_methods'_highest_and_lowest_ionisation_energies": [1.5e-14, 1.6e-14]}, "kT = 10 eV": {"value": 8.2e-14, "with_the_methods'_highest_and_lowest_ionisation_energies": [8.1e-14, 8.4e-14]}}, "on_G₀W₀'s_levels": {"G₀W₀_levels_[binding_eV,kinetic_eV,electrons,make-up]": [[8.9, 40.6, 2, "66% N 2p, 28% H 1s"], [12.4, 17.7, 4, "56% H 1s, 33% Si 3p"], [12.7, 33.1, 2, "29% N 2p, 29% H 1s"], [13.4, 33.7, 2, "51% C 2p, 33% H 1s"], [14.1, 28.0, 2, "59% C 2p, 38% H 1s"], [15.6, 23.3, 2, "35% H 1s, 34% C 2p"], [15.6, 33.6, 2, "45% C 2p, 28% N 2p"], [15.8, 26.2, 2, "50% C 2p, 24% H 1s"], [18.0, 22.0, 2, "35% H 1s, 25% Si 3s"], [20.9, 34.7, 2, "28% H 1s, 23% C 2s"], [23.2, 38.0, 2, "47% C 2s, 31% H 1s"], [27.9, 46.8, 2, "45% N 2s, 24% C 2s"], [280.2, 435.5, 4, "99% C 1s", "DFT's"], [391.8, 601.4, 2, "100% N 1s", "DFT's"]], "BEB_cross_section_Å²": {"10 eV": 0.174, "12 eV": 0.484, "15 eV": 1.76, "20 eV": 4.75, "30 eV": 9.07, "50 eV": 12.3, "70 eV": 12.9, "100 eV": 12.4, "200 eV": 9.61, "500 eV": 5.53, "1000 eV": 3.32}, "its_peak": {"eV": 70, "Å²": 12.9}, "BEB_rate_coefficient_for_Maxwellian_electrons_m³_per_s": {"kT = 2 eV": 3.3e-16, "kT = 3 eV": 2.6e-15, "kT = 5 eV": 1.7e-14, "kT = 10 eV": 9e-14}, "agreement": "Its first level, at 8.86 eV, is 4% above ωB97M-V's vertical ionisation energy. Its peak is 8% above that on Hartree–Fock's levels, and its rate at kT = 3 eV is 5% above theirs."}, "in_ωB97M-V": {"dipole_moment_D": 1.02, "mean_polarisability_Å³": 9.46}, "atoms_in_ωB97X-D3(BJ)_Å": "Si 0.000 0.000 0.000; H 1.012 0.355 1.030; H -0.244 1.139 -0.924; H 0.570 -1.119 -0.815; C -2.721 -0.411 0.060; N -1.475 -0.368 0.801; C -1.477 -1.188 1.997; H -3.561 -0.077 0.696; H -2.963 -1.429 -0.307; H -2.674 0.262 -0.810; H -0.523 -1.081 2.536; H -1.625 -2.264 1.775; H -2.285 -0.873 2.681", "run_times": ["ωB97X-D3(BJ) relaxations of a neutral species, with its vibrations, and its single points in four functionals and with spin–orbit coupling, and its ions at that structure, its Hartree–Fock orbitals and its dipole in small fields, in PySCF (13 atoms): 337 s on 4 vCPUs (AMD EPYC).", "ωB97X-D3(BJ) single points of a neutral and its cation, with the neutral's Hartree–Fock orbitals and G0W0 levels, in PySCF (13 atoms): 30 s on 4 vCPUs (AMD EPYC)."]}